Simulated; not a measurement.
{"property": "migration barrier of a dopant or an impurity", "host": "WS2", "host_structure": "bulk 2H", "guest": "Ta", "defect": "interstitial Ta", "charge": 2, "unpaired_electrons": 3, "choice_of_charge": "A rough first look in r²SCAN tried the charges +4, +3, +2, +1 and 0. This one was taken as the lowest of those over part of the gap. It needn't be the stable one at a given Fermi level.", "definition": "The highest point of the lowest path that was found on which the guest can travel without end in at least one direction, counted from the defect's lowest form (a form is a relaxed local minimum), at a fixed charge and spin. As for diffusion in equilibrium, the path needn't pass through that form, though a guest that starts there has to get out of it first. The guest may take a host atom's site while that atom stays beside it (within 3.3 Å for the lowest form, unless the path has a lower one, and about 4.7 Å on the way, or 0.3 Å more in the larger cell). It leaves out the energy to form the defect, and any trapping at others.", "method": "Plane-wave PAW DFT in our DFT code, on the host's measured lattice (Schutte et al., 1987, doi:10.1016/0022-4596(87)90057-0), with the supercell fixed and all atoms free, but for one far atom in each layer, whose two coordinates along the layer were fixed to keep the layers in register. Forms were relaxed from many starts and joined by climbing-image elastic bands, in r²SCAN at 420 eV, in 72 sites with one mean-value k-point. The search then went on from its low forms and hops in 192 sites with one mean-value k-point. In all it took 305 relaxations and 211 bands in r²SCAN. r²SCAN's barrier is from single points on the deciding structures, at 520 eV with 2×2×2 k-points. HSE06's adds to each of those the change from r²SCAN to HSE06 in the 72-site cell, where both relaxed the forms and the bands. HSE06 had no search of its own. The number of unpaired electrons was held, and a path on which it changes could be lower. A charged cell has a uniform background, and no correction, which would nearly cancel in a barrier. There is no zero-point, thermal, spin–orbit or added dispersion term.", "known_errors": "Against measured barriers of interstitials, r²SCAN missed 13 in covalent semiconductors, mostly silicon, by 0.11 eV on average (at worst 0.75 too low); 5 of H, Li and He in TiO₂, SnO₂ and In₂O₃ by 0.42 eV on average (at worst 1.15 too low); and 10 loosely measured ones, most in nitrides, by 0.43 eV on average (at worst 1.15 too low). HSE06 did about as well. None was of a halogen or in HfO₂, ZrO₂ or Al₂O₃, and a measured barrier can include trapping or be along a harder direction. The search can miss a lower form or path. A second one, with other random starts and twice the effort, moved 3 of 97 barriers by over 0.1 eV. VASP, on the same structures, came within 0.02 eV of 18 r²SCAN barriers of closed-shell defects in hosts with a gap, on average, and 0.11 at worst.", "doubts": ["Some of these results are doubtful; see the notes after them."], "migration_barrier_eV": {"r2SCAN": null, "HSE06": null}, "why_null": {"r2SCAN": "An elastic band at the top of the path is highest at an end that lies above its own form, so that hop's saddle wasn't found.", "HSE06": "An elastic band at the top of the path is highest at an end that lies above its own form, so that hop's saddle wasn't found."}, "path": {"about": "Structures and energies here are r²SCAN's as relaxed, before the final single points, and energies count from form A. A letter stands for all of a form's copies by symmetry, and a hop may be taken either way. Up to five of the lowest forms are listed, with those on the path. Other atoms than those named may lie well off their sites. A hop's end can differ from its form's energy, since with few k-points the copies do, and since nearly alike structures count as one form.", "forms": {"A": {"r2SCAN_energy_eV": 0.0, "is": "Ta between the sites. Nearest to the guest are 6 S at 2.46 to 2.47 Å."}, "B": {"r2SCAN_energy_eV": 0.76, "is": "Ta on a site of W, with a displaced W atom 2.9 Å from it. Nearest to the guest are 6 S at 2.41 to 2.53 Å and 1 W at 2.91 Å."}, "C": {"r2SCAN_energy_eV": 0.86, "is": "Ta between the sites. Nearest to the guest are 3 S at 2.28 to 2.31 Å and 3 S at 2.62 to 2.68 Å."}, "D": {"r2SCAN_energy_eV": 0.93, "is": "Ta between the sites. Nearest to the guest are 2 S at 2.27 Å and 4 S at 2.67 to 2.71 Å."}, "E": {"r2SCAN_energy_eV": 2.4, "is": "Ta between the sites. Nearest to the guest are 3 S at 2.29 Å and 1 W at 2.45 Å."}}, "hops": [{"hop": 1, "between": ["A", "D"], "largest_moves": "Ta by 1.6 Å", "r2SCAN_energies_along_it_eV": [0.0, 0.14, 0.89, 1.06, 0.95, 1.2], "is_the_highest": true, "its_moments_or_occupations_change_on_the_way": true}], "a_sequence_of_hops_that_repeats": [1, 1], "at_the_highest_saddle": "Nearest to the guest are 2 S at 2.21 to 2.27 Å and 2 S at 2.67 Å."}, "other_spins_with_energies_over_this_lowest_form": [{"unpaired_electrons": 1, "lowest_form_eV": {"r2SCAN_in_the_smaller_cell": 0.34}, "top_of_its_path_eV": {"r2SCAN_in_the_smaller_cell": 1.3}}], "r2SCAN_as_relaxed_by_sites_in_the_supercell_eV": {"72": 1.24, "192": 1.2, "72, for the larger cell's form and saddle": 1.26}, "structures": {"about": "The cells are the host's measured ones. The atoms are those within 4.5 Å of the guest, in Å from it, as r²SCAN relaxed them. The saddle needn't lie beside the lowest form.", "space_group": "P6_3/mmc (194)", "conventional_cell_ang": [[3.153, 0.0, 0.0], [-1.577, 2.731, 0.0], [0.0, 0.0, 12.323]], "supercell_ang": [[12.612, 0.0, 0.0], [-6.306, 10.922, 0.0], [0.0, 0.0, 24.646]], "lowest_form": ["Ta 0.00 0.00 0.00", "S 0.00 -1.81 -1.68", "S -1.57 -0.91 1.67", "S 0.00 1.81 1.67", "S -1.57 0.91 -1.67", "S 1.57 -0.91 1.67", "S 1.57 0.91 -1.67", "W -1.60 0.92 3.23", "W 0.00 -1.85 3.23", "W 1.60 -0.92 -3.23", "W -1.60 -0.92 -3.23", "W 0.00 1.85 -3.23", "W 1.60 0.92 3.23", "S -3.14 -1.81 -1.60", "S -3.14 1.81 1.60", "S 3.14 1.81 1.60", "S 3.14 -1.81 -1.60", "S 0.00 -3.63 1.60", "S 0.00 3.63 -1.60"], "highest_saddle": ["Ta 0.00 0.00 0.00", "S -1.02 0.56 1.88", "S 1.15 -0.67 -1.85", "S -0.58 2.14 -1.48", "S -2.15 -0.57 -1.48", "S 2.26 0.47 1.52", "S 0.69 -2.24 1.51", "W -0.60 0.34 -3.14", "W 0.72 -0.45 3.17", "S 0.74 3.17 1.64", "S 2.52 2.15 -1.60", "S -0.61 -3.26 -1.61", "S -2.40 -2.28 1.64", "W -0.81 2.35 3.30", "W -2.47 -0.52 3.30", "W 2.59 0.40 -3.27", "W 0.95 -2.45 -3.27", "S -2.37 3.17 1.65", "S -3.96 0.42 1.65", "S 4.09 -0.54 -1.63", "S 2.51 -3.28 -1.63", "W 0.93 3.09 -3.12", "W -2.22 -2.36 -3.12"]}, "notes_on_the_results": {"doubts": ["In r²SCAN a form with the displaced host atom further from the guest, or the host further rearranged, lies up to 0.3 eV below the lowest compact form. It isn't the zero here, so the barrier may be too low by that much, or the defect may break up before it travels.", "The lowest form's or the saddle's largest moves, in the smaller cell and then in HSE06, add up to over 0.8 Å, so HSE06's value is less sure."]}, "warnings_in_any_run_including_those_set_aside": {"cutoff_below_recommended": "The cutoff of 420 eV is below the recommended 500 eV.", "lost_moment": "An atom or the cell lost its initial magnetic moment.", "changed_spin": "The magnetic moment of an atom or the cell changed by 0.3 Bohr magnetons between two SCF runs.", "changed_orbitals": "An atom's p, d or f electrons moved to other orbitals or atoms between two SCF runs.", "neb_electronic_states": "The barrier may be based on energies from two different electronic states.", "barrier_in_doubt": "The path is highest at an end point, so it has no barrier, to the accuracy of force_tolerance.", "neb_end_point": "The last end point has a residual force of 2.67 eV/Å, so the barrier from this end point is underestimated."}, "run_times": ["a first look at one charge, with several r²SCAN relaxations side by side, in our DFT code (73 atoms): 746 s on 16 vCPUs (AMD EPYC).", "a stretch of the search, which is many r²SCAN relaxations and elastic bands, in our DFT code, 13 runs (73 atoms): 2,174 to 6,985 s each on 16 vCPUs (AMD EPYC, Intel Xeon).", "r²SCAN single point, in our DFT code, 6 runs (73 atoms): 17 to 42 s each on 16 vCPUs (AMD EPYC, Intel Xeon).", "a stretch of the search, which is many r²SCAN relaxations and elastic bands, in our DFT code, 4 runs (193 atoms): 6,551 to 8,049 s each on 32 vCPUs (AMD EPYC).", "r²SCAN single point, at the higher cutoff and on the finer mesh, in our DFT code, 2 runs (193 atoms): 480 to 596 s each on 16 vCPUs (AMD EPYC, Intel Xeon).", "relaxations in r²SCAN and then in HSE06, in our DFT code (73 atoms): 220 s on 16 vCPUs (AMD EPYC).", "elastic bands in r²SCAN and then in HSE06, with their ends' relaxations, in our DFT code (73 atoms): 1,122 s on 16 vCPUs (AMD EPYC).", "HSE06 single point, in our DFT code (73 atoms): 135 s on 16 vCPUs (AMD EPYC)."]}